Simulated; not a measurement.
{"formula": "Sr3Al2MoO9", "space_group": "P-3m1", "property": "infrared spectrum", "method": {"name": "r²SCAN, from the harmonic vibrations at Γ and the Born charges", "program": "dft", "known_error": "In our tests of r²SCAN on 200 measured infrared and Raman lines of 41 crystals, half of the frequencies were within 1.6% and nine in ten within 7%, soft ones worst, but no intensity was compared with a measurement."}, "notes": ["By symmetry, the optical modes are 4A1g + 5Eg, seen in Raman spectra alone; 7A2u + 9Eu, seen in infrared spectra alone; and 2A1u + A2g, seen in neither.", "Only a few kinds of bond are examined in naming a mode's motion, so it may also stretch others.", "The lines are at their harmonic, transverse frequencies. Stability away from Γ wasn't calculated. Intensities are areas, averaged over directions and for a mole of the formula as it's written. A relative one has the largest as 100, and is null where symmetry forbids the line. Brackets give the direction of the field that is absorbed. Only the main shares of the kinetic energy are given.", "The remaining notes are on the crystal's structure and ground state.", "The gap in r²SCAN is typically 20 to 30% too narrow, by our tests."], "structure": {"cell": {"a": 5.422, "c": 6.67}, "sites": [["Sr", "1a", 0, 0, 0], ["Sr", "2d", "1/3", "2/3", 0.3167], ["Al", "2d", "1/3", "2/3", 0.8526], ["Mo", "1b", 0, 0, 0.5], ["O", "3e", 0.5, 0, 0], ["O", "6i", 0.167, 0.833, 0.6651]], "relaxed_in": "r²SCAN", "starting_structure": "a calculated one from the Alexandria database"}, "values": {"infrared_active_lines": 16, "strongest_line_cm-1": 301, "its_intensity_km_per_mol": 4298, "total_intensity_km_per_mol": 17134, "highest_polar_longitudinal_frequency_cm-1": 828, "lines": [{"frequency_cm-1": 129, "symmetry": "Eu (⊥ c)", "relative_intensity": 3, "raman_active": false, "kinetic_energy": "Sr 75%"}, {"frequency_cm-1": 134, "symmetry": "A2u (∥ c)", "relative_intensity": 0, "raman_active": false, "kinetic_energy": "Sr 91%"}, {"frequency_cm-1": 140, "symmetry": "A1g", "relative_intensity": null, "raman_active": true, "kinetic_energy": "Sr 96%"}, {"frequency_cm-1": 140, "symmetry": "Eg", "relative_intensity": null, "raman_active": true, "kinetic_energy": "Sr 89%"}, {"frequency_cm-1": 161, "symmetry": "Eu (⊥ c)", "relative_intensity": 23, "raman_active": false, "kinetic_energy": "Sr 50%, O 39%"}, {"frequency_cm-1": 172, "symmetry": "A1u", "relative_intensity": null, "raman_active": false, "kinetic_energy": "O 100%"}, {"frequency_cm-1": 175, "symmetry": "A2u (∥ c)", "relative_intensity": 21, "raman_active": false, "kinetic_energy": "Sr 54%, O 32%"}, {"frequency_cm-1": 183, "symmetry": "Eg", "relative_intensity": null, "raman_active": true, "kinetic_energy": "O 89%"}, {"frequency_cm-1": 187, "symmetry": "Eu (⊥ c)", "relative_intensity": 12, "raman_active": false, "kinetic_energy": "O 60%, Sr 24%, Al 16%"}, {"frequency_cm-1": 194, "symmetry": "A2g", "relative_intensity": null, "raman_active": false, "kinetic_energy": "O 100%"}, {"frequency_cm-1": 301, "symmetry": "Eu (⊥ c)", "relative_intensity": 100, "raman_active": false, "kinetic_energy": "O 73%, Al 18%"}, {"frequency_cm-1": 302, "symmetry": "A1u", "relative_intensity": null, "raman_active": false, "kinetic_energy": "O 100%"}, {"frequency_cm-1": 313, "symmetry": "Eu (⊥ c)", "relative_intensity": 65, "raman_active": false, "kinetic_energy": "O 78%, Al 19%"}, {"frequency_cm-1": 329, "symmetry": "A2u (∥ c)", "relative_intensity": 13, "raman_active": false, "kinetic_energy": "Mo 47%, O 36%"}, {"frequency_cm-1": 348, "symmetry": "A2u (∥ c)", "relative_intensity": 70, "raman_active": false, "kinetic_energy": "Al 66%, O 30%", "motion": "stretches Al–O"}, {"frequency_cm-1": 352, "symmetry": "Eu (⊥ c)", "relative_intensity": 18, "raman_active": false, "kinetic_energy": "O 53%, Mo 40%"}, {"frequency_cm-1": 422, "symmetry": "Eg", "relative_intensity": null, "raman_active": true, "kinetic_energy": "Al 83%, O 17%", "motion": "stretches Al–O"}, {"frequency_cm-1": 427, "symmetry": "A1g", "relative_intensity": null, "raman_active": true, "kinetic_energy": "Al 55%, O 43%"}, {"frequency_cm-1": 451, "symmetry": "Eu (⊥ c)", "relative_intensity": 0, "raman_active": false, "kinetic_energy": "O 92%"}, {"frequency_cm-1": 467, "symmetry": "Eg", "relative_intensity": null, "raman_active": true, "kinetic_energy": "O 97%"}, {"frequency_cm-1": 498, "symmetry": "A2u (∥ c)", "relative_intensity": 3, "raman_active": false, "kinetic_energy": "O 90%"}, {"frequency_cm-1": 522, "symmetry": "A1g", "relative_intensity": null, "raman_active": true, "kinetic_energy": "O 58%, Al 40%"}, {"frequency_cm-1": 573, "symmetry": "Eu (⊥ c)", "relative_intensity": 3, "raman_active": false, "kinetic_energy": "O 74%, Al 20%", "motion": "stretches Mo–O and Al–O"}, {"frequency_cm-1": 602, "symmetry": "Eg", "relative_intensity": null, "raman_active": true, "kinetic_energy": "O 88%", "motion": "stretches Mo–O"}, {"frequency_cm-1": 663, "symmetry": "A2u (∥ c)", "relative_intensity": 21, "raman_active": false, "kinetic_energy": "O 95%", "motion": "stretches Mo–O and Al–O"}, {"frequency_cm-1": 665, "symmetry": "Eu (⊥ c)", "relative_intensity": 46, "raman_active": false, "kinetic_energy": "O 93%", "motion": "stretches Al–O"}, {"frequency_cm-1": 818, "symmetry": "A1g", "relative_intensity": null, "raman_active": true, "kinetic_energy": "O 99%", "motion": "stretches Mo–O and Al–O"}, {"frequency_cm-1": 828, "symmetry": "A2u (∥ c)", "relative_intensity": 0, "raman_active": false, "kinetic_energy": "O 91%", "motion": "stretches Al–O"}]}, "ground_state": {"method": "r²SCAN", "program": "dft", "energy_above_hull_meV_per_atom": 2, "magnetic_order": "none"}, "notes_on_the_results": {"notes": ["The Born charges, as means over directions and each element's atoms, are 2.56 for Sr, 3.75 for Al, 7.27 for Mo and −2.49 for O. A line's dipole needn't follow from the mean Born charges, since their principal values run from −4.19 to −1.69 for O."]}, "run_times": {"this_property": ["r²SCAN DFPT Γ-point phonons, permittivity and Born charges with their ground state (15 atoms, 100 k-points, further k-points of its own for the field's response): 37 s on 16 vCPUs (AMD EPYC)."]}}